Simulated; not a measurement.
{"formula": "AgInS2", "space_group": "I-42d", "property": "dielectric response", "method": {"name": "r²SCAN perturbation theory, at 0 K", "program": "dft", "known_error": "In our tests against measurements, in r²SCAN, electronic permittivities over 5, in transition metals' compounds, were typically 16% too high (12 crystals), and static ones under 20 in those compounds were 13% off (10, mostly measured at room temperature)."}, "notes": ["In our tests on crystals that have gaps under 1.5 eV and no Pb or Bi, the electronic permittivity was up to 40% off.", "The indices and the reflectance, at normal incidence, hold well below the gap and above the vibrations, and the polarisability is by Clausius and Mossotti's relation. A single permittivity is a mean over directions, and the single index and the reflectance follow from the mean electronic permittivity. The principal indices are listed lowest first, and the birefringence is their spread.", "Tensors have x along a and y in the plane of a and b, and a Born tensor is that of the atom at its site's listed position, with a row for each direction of the field.", "The listed frequencies are harmonic, at Γ and transverse, with each degenerate set given once. Stability away from Γ wasn't calculated.", "The static permittivity is for a cell that keeps its shape, so it leaves out any part from a piezoelectric strain.", "The remaining notes are on the crystal's structure and ground state.", "r²SCAN puts Cu's and Ag's filled d levels too high, so such a compound's gap is typically 0.6 to 1.1 eV too narrow, and can close."], "values": {"static_permittivity": 9.7, "electronic_permittivity": 6.63, "ionic_permittivity": 3.07, "refractive_index": 2.58, "principal_refractive_indices": [2.571, 2.577, 2.577], "birefringence": 0.006, "reflectance_below_the_gap": 0.194, "electronic_polarisability_Å3_per_formula_unit": 15.3, "static_permittivity_tensor": [[9.52, 0, 0], [0, 9.52, 0], [0, 0, 10.1]], "electronic_permittivity_tensor": [[6.64, 0, 0], [0, 6.64, 0], [0, 0, 6.61]], "born_charges_e": [{"site": "Ag", "mean": 1.14, "tensor": [[1.17, -0.06, 0], [0.06, 1.17, 0], [0, 0, 1.06]]}, {"site": "In", "mean": 2.9, "tensor": [[2.82, -0.26, 0], [0.26, 2.82, 0], [0, 0, 3.05]]}, {"site": "S", "mean": -2.02, "tensor": [[-1.8, 0, 0], [0, -2.2, 0.76], [0, 0.68, -2.06]]}], "infrared_active_frequencies_cm-1": [32, 51, 73, 119, 192, 209, 273, 315, 318], "permittivity_that_each_adds": [0.01, 0.0, 0.04, 0.13, 0.8, 0.65, 0.87, 0.35, 0.21], "other_optical_frequencies_cm-1": [55, 140, 232, 272, 297, 324], "highest_polar_longitudinal_frequency_cm-1": 344}, "measured": ["Measured: refractive index 2.5 (chalcopyrite)."], "structure": {"cell": {"a": 5.898, "c": 11.327}, "sites": [["Ag", "4a", 0, 0, 0], ["In", "4b", 0, 0, 0.5], ["S", "8d", 0.2619, 0.25, 0.125]], "relaxed_in": "r²SCAN", "starting_structure": "a measured one from the Crystallography Open Database"}, "ground_state": {"method": "r²SCAN", "program": "dft", "energy_above_hull_meV_per_atom": 0, "magnetic_order": "none"}, "notes_on_the_results": {"notes": ["Of the 3.07 that the ions add to the mean permittivity, 0.87 comes from the vibration at 273 cm⁻¹ (kinetic energy 75% S and 24% In), 0.80 from that at 192 cm⁻¹ (83% S) and 0.65 from that at 209 cm⁻¹ (84% S and 12% Ag). The lowest vibration that adds 0.1 or more is at 119 cm⁻¹ (53% In and 37% Ag), and adds 0.13. The polar vibrations' mean frequency, weighted by what each adds and taken over inverse squares, is 218 cm⁻¹. That leaves out those under 119 cm⁻¹, which together add only 0.06.", "The lowest optical vibration's kinetic energy is 80% Ag and 12% S, and the highest one's 100% S."]}, "run_times": {"this_property": ["r²SCAN DFPT Γ-point phonons, permittivity and Born charges with their ground state (8 atoms, 147 k-points, 256-point k-mesh for the field's response in a reduced basis): 2.9 min on 16 vCPUs (AMD EPYC).", "r²SCAN DFPT permittivity and Born charges with their ground state (8 atoms, 432 k-points, 1,344-point k-mesh for the field's response in a reduced basis): 16 min on 16 vCPUs (Intel Xeon).", "Together these used 4.9 vCPU-hours."]}}